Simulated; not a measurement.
{"material": "amorphous SiO₂/largely crystalline HfO₂ with an oxide layer of 75% Eu and 25% Rb", "family": "dipole layers between amorphous silica and largely crystalline hafnia", "design": {"dopant": "Rb", "codopant": "Eu", "share": 75}, "added_cations_1e14_per_cm2": {"Eu": 5.44, "Rb": 1.81}, "method": "Learned potentials made this structure. NEP89 quenched the two films, and PET-MAD relaxed them, and then, with every mass set to 25 u, melted the middle of the stack at 5000 K, held it at 3200 K for 4.5 ps, cooled it to 1400 K in 9 ps and then to 100 K, and relaxed it. r²SCAN in VASP at 420 eV (PAW, Γ point, dipole correction) then relaxed it for up to 12 steps, towards 0.12 eV/Å. Atoms tagged 0 stayed where the potentials put them, and those tagged 2 moved as one body. A threshold shift is the vacuum step of a blank, which is the same stack with a layer of HfO₂, less this stack's. The learned potential is poor for open 4f shells, so it melted Y in place of Eu, and only the DFT relaxation tells the two apart. There Eu is trivalent, with its 4f electrons held in the core, so their levels are left out of the gap. Our DFT code has no PAW file of Eu, Gd or Yb with 4f in the core, so VASP calculated these cells. The undoped ones are our DFT code's.", "check_against_measurements": "This method missed its check: for six elements, differences between mean shifts were 0.32 V off, where 0.25 was allowed and predicting no change gives 0.44. That supports a large change's direction, and not its size. The other quantities are unchecked. No measured shift was compared for Eu. No measured shift was compared for Rb.", "limits": "There is no silicon channel, gate metal or fixed charge, and the layer was put at the interface by hand. The potentials have no explicit long-range electrostatics. PET-MAD's energies favour large dipoles more than r²SCAN's do, so it probably exaggerates differences between layers. The slab's free faces can set its gap. The melt's height is fixed by an assumed volume for each oxide, which the added thickness mostly repeats.", "note": "This is one small glass. Its step scatters from glass to glass by 0.6 to 1.2 V, depending on the layer, so only the mean of many is a prediction. A state's shares are of its weight inside VASP's PAW spheres, and another division would give other shares.", "zero_of_the_shifts": "The blank only adds HfO₂ to HfO₂, which should shift nothing, yet its vacuum step lies 0.26 ± 0.05 V from that of the stack with no layer, for an unknown cause. So the zero of these shifts is unsure by about that much, and those from the blank were mostly more negative than the measured ones.", "threshold_shift_of_all_cells_V": {"mean": -0.809, "standard_error": 0.083, "cells": 127, "mean_from_the_stack_with_no_layer": -0.547}, "r2SCAN": {"vacuum_step_hafnia_less_silica_eV": -0.995, "slab_gap_eV": 3.919, "highest_filled_state_shares": {"Si": 0.0, "O": 0.91, "Hf": 0.05, "Eu": 0.05, "Rb": 0.0}, "lowest_empty_state_shares": {"Si": 0.0, "O": 0.16, "Hf": 0.83, "Eu": 0.01, "Rb": 0.0}, "threshold_shift_V": -0.545, "largest_force_left_eV_per_angstrom": 0.179, "dopants": {"Eu": {"effective_coordination_number": 5.56, "oxygen_bond_angstrom": 2.31, "share_of_its_oxygens_on_Si": 0.4, "share_of_its_oxygens_on_Hf": 0.64}, "Rb": {"effective_coordination_number": 4.23, "oxygen_bond_angstrom": 2.984, "share_of_its_oxygens_on_Si": 0.9, "share_of_its_oxygens_on_Hf": 0.3}}, "Si_O_Si_bridges": 42, "oxygens_on_one_Si": 12, "O_O_bonds": 0}, "structure_from_the_learned_potentials": {"cell_angstrom": [10.5, 10.5, 30.0], "elements": "Si O Si O O O O Si Si Si O Si Si O O O O O Si O O O Si Si O O Si O O Si Si O Si O O O O O Si O O Si O O O O O Si Si O O O O Si Si O O O O O O Si Si O O O O Si O Si O O O Hf Hf O Hf Hf O Hf Hf O O O O O O O O O Hf Hf Hf O O O O O O O Hf Hf Hf Hf O O O O Hf O O O Hf O O Hf O O O O O Hf O O O O O Hf O O O O Hf O Hf Hf Hf Hf O O O O O Hf O Eu Rb O Eu O O Eu O O O O O Eu Eu O Eu Rb", "tags": "111110010000110110011101010101100001001110000101001011000001110010111011222111211211211111222111121211121212111112122212112122121112111112111221111111111111111111", "positions_angstrom": [[6.439, 6.73, 9.899], [2.598, 7.892, 15.441], [1.758, 4.472, 10.888], [3.454, 1.455, 12.048], [7.138, 0.374, 9.866], [4.228, 0.771, 6.193], [3.615, 0.023, 8.548], [10.169, 6.336, 10.283], [8.544, 1.323, 6.309], [1.654, 8.799, 6.813], [7.317, 7.693, 6.29], [6.32, 3.353, 6.345], [6.422, 2.185, 13.99], [7.343, 3.291, 10.187], [10.498, 6.438, 8.734], [6.909, 5.745, 11.142], [9.492, 7.676, 10.858], [3.289, 8.769, 6.644], [4.272, 9.977, 7.163], [6.64, 8.291, 10.207], [10.236, 9.226, 12.84], [6.443, 3.65, 14.685], [1.027, 1.058, 6.024], [5.984, 3.069, 9.355], [3.034, 5.487, 8.21], [4.972, 2.032, 10.052], [7.544, 6.204, 6.933], [1.029, 5.942, 11.063], [8.376, 9.32, 8.173], [4.987, 1.371, 11.512], [7.988, 4.428, 11.171], [3.107, 3.1, 7.319], [0.102, 6.146, 7.155], [7.594, 2.522, 5.76], [7.888, 10.376, 5.893], [5.974, 2.276, 12.398], [9.104, 5.886, 6.626], [1.35, 9.315, 8.355], [2.115, 0.459, 11.827], [9.597, 10.287, 10.277], [3.4, 9.087, 20.255], [2.081, 4.222, 7.854], [1.308, 1.248, 7.63], [0.946, 4.78, 6.847], [2.177, 1.953, 5.246], [1.068, 1.119, 12.903], [8.712, 1.345, 7.953], [6.708, 9.71, 10.926], [7.343, 9.203, 6.893], [6.665, 4.953, 6.353], [8.552, 3.86, 12.562], [1.139, 9.95, 5.766], [5.336, 10.276, 11.549], [4.036, 5.443, 9.473], [8.544, 0.18, 9.077], [5.803, 9.532, 7.285], [6.145, 2.661, 7.824], [0.892, 7.412, 6.505], [7.179, 6.339, 8.512], [9.226, 5.045, 10.352], [1.489, 3.834, 9.367], [9.385, 9.167, 11.523], [2.012, 0.276, 8.741], [4.918, 3.121, 5.508], [3.338, 4.944, 10.844], [10.025, 1.533, 5.664], [1.74, 0.679, 10.265], [1.404, 7.452, 16.476], [5.27, 4.486, 9.188], [3.613, 2.255, 6.019], [4.797, 6.826, 9.778], [7.852, 9.481, 12.034], [1.955, 9.715, 22.905], [8.961, 8.044, 24.035], [0.222, 5.607, 22.427], [0.328, 6.186, 20.476], [8.853, 2.712, 21.859], [5.331, 3.857, 16.35], [8.97, 4.618, 22.932], [3.358, 3.954, 19.299], [2.03, 7.592, 20.088], [7.212, 6.799, 24.163], [0.94, 3.108, 15.007], [7.21, 1.296, 21.632], [5.459, 1.652, 23.609], [1.551, 3.603, 12.193], [7.286, 6.479, 20.506], [5.6, 7.507, 18.582], [9.023, 5.41, 18.792], [2.214, 2.175, 19.882], [3.702, 0.316, 23.442], [7.203, 0.316, 23.454], [5.458, 8.052, 24.029], [5.192, 9.16, 15.947], [3.675, 3.696, 21.451], [3.48, 4.269, 15.339], [3.34, 5.948, 20.395], [3.714, 9.238, 24.745], [8.989, 2.274, 19.796], [8.962, 1.648, 23.625], [9.548, 10.497, 19.991], [10.271, 3.966, 19.147], [3.703, 0.506, 19.652], [3.722, 5.61, 22.425], [1.608, 4.704, 18.616], [1.961, 1.652, 23.607], [0.243, 0.048, 18.26], [1.95, 7.145, 22.228], [6.777, 1.77, 18.699], [3.746, 1.156, 21.652], [2.077, 7.519, 17.987], [5.083, 2.518, 19.771], [1.945, 2.674, 21.857], [5.472, 4.624, 22.922], [0.872, 5.966, 16.154], [0.201, 0.314, 23.452], [5.452, 7.144, 22.223], [3.711, 6.797, 24.166], [7.836, 1.459, 14.178], [0.207, 9.234, 24.754], [6.034, 5.8, 16.28], [4.405, 0.375, 16.162], [7.201, 9.237, 24.754], [3.03, 0.163, 17.769], [1.971, 4.622, 22.924], [0.212, 6.793, 24.172], [7.194, 3.79, 21.31], [7.227, 5.608, 22.425], [0.194, 3.67, 21.267], [4.981, 1.546, 14.554], [0.256, 8.788, 20.256], [5.46, 9.717, 22.893], [1.379, 1.271, 17.005], [0.21, 2.921, 17.48], [1.711, 4.213, 16.494], [9.164, 7.355, 19.977], [5.509, 2.734, 21.847], [1.958, 8.047, 24.034], [5.586, 1.698, 17.081], [8.12, 9.174, 20.401], [0.047, 1.038, 21.552], [8.964, 7.141, 22.227], [8.955, 9.711, 22.908], [9.392, 9.759, 17.015], [6.965, 3.566, 17.819], [9.786, 2.276, 13.678], [8.277, 6.01, 14.594], [2.55, 0.767, 15.298], [1.238, 9.621, 14.298], [0.208, 8.471, 16.037], [4.574, 4.849, 18.072], [2.772, 2.671, 13.852], [2.482, 9.53, 12.402], [10.392, 0.539, 15.666], [5.595, 0.051, 19.382], [2.918, 2.769, 17.389], [8.177, 0.357, 18.198], [5.918, 8.526, 20.377], [4.496, 7.335, 16.799], [9.004, 8.125, 18.098], [6.803, 5.638, 18.472], [3.811, 7.236, 12.633]]}, "structure_after_r2SCAN": {"cell_angstrom": [10.5, 10.5, 30.0], "elements": "Si O Si O O O O Si Si Si O Si Si O O O O O Si O O O Si Si O O Si O O Si Si O Si O O O O O Si O O Si O O O O O Si Si O O O O Si Si O O O O O O Si Si O O O O Si O Si O O O Hf Hf O Hf Hf O Hf Hf O O O O O O O O O Hf Hf Hf O O O O O O O Hf Hf Hf Hf O O O O Hf O O O Hf O O Hf O O O O O Hf O O O O O Hf O O O O Hf O Hf Hf Hf Hf O O O O O Hf O Eu Rb O Eu O O Eu O O O O O Eu Eu O Eu Rb", "tags": "111110010000110110011101010101100001001110000101001011000001110010111011222111211211211111222111121211121212111112122212112122121112111112111221111111111111111111", "positions_angstrom": [[6.392, 6.826, 9.856], [2.05, 8.191, 15.491], [1.691, 4.582, 10.848], [3.298, 1.638, 12.032], [7.118, 0.429, 9.826], [4.228, 0.771, 6.193], [3.615, 0.023, 8.548], [10.119, 6.4, 10.272], [8.544, 1.323, 6.309], [1.654, 8.799, 6.813], [7.317, 7.693, 6.29], [6.32, 3.353, 6.345], [6.079, 2.481, 14.077], [7.308, 3.36, 10.205], [10.498, 6.438, 8.734], [6.86, 5.864, 11.106], [9.369, 7.718, 10.798], [3.289, 8.769, 6.644], [4.272, 9.977, 7.163], [6.53, 8.397, 10.159], [10.104, 9.177, 12.844], [5.989, 4.002, 14.646], [1.027, 1.058, 6.024], [5.965, 3.091, 9.354], [3.034, 5.487, 8.21], [4.928, 2.084, 10.054], [7.544, 6.204, 6.933], [1.028, 6.093, 11.008], [8.376, 9.32, 8.173], [4.846, 1.499, 11.547], [7.896, 4.542, 11.174], [3.107, 3.1, 7.319], [0.102, 6.146, 7.155], [7.594, 2.522, 5.76], [7.888, 10.376, 5.893], [5.786, 2.439, 12.448], [9.104, 5.886, 6.626], [1.35, 9.315, 8.355], [1.961, 0.644, 11.828], [9.57, 10.309, 10.294], [2.879, 9.768, 20.255], [2.081, 4.222, 7.854], [1.308, 1.248, 7.63], [0.946, 4.78, 6.847], [2.177, 1.953, 5.246], [0.828, 1.314, 12.812], [8.712, 1.345, 7.953], [6.606, 9.813, 10.899], [7.343, 9.203, 6.893], [6.665, 4.953, 6.353], [8.314, 4.05, 12.637], [1.139, 9.95, 5.766], [5.263, 10.416, 11.562], [4.026, 5.462, 9.473], [8.544, 0.18, 9.077], [5.803, 9.532, 7.285], [6.145, 2.661, 7.824], [0.892, 7.412, 6.505], [7.179, 6.339, 8.512], [9.22, 5.082, 10.428], [1.449, 3.88, 9.358], [9.281, 9.189, 11.511], [2.012, 0.276, 8.741], [4.918, 3.121, 5.508], [3.297, 4.973, 10.836], [10.025, 1.533, 5.664], [1.692, 0.738, 10.232], [0.829, 7.866, 16.553], [5.257, 4.512, 9.184], [3.613, 2.255, 6.019], [4.751, 6.87, 9.73], [7.75, 9.547, 12.008], [1.46, 10.394, 22.866], [8.466, 8.722, 23.997], [-0.274, 6.286, 22.388], [-0.132, 6.894, 20.476], [8.353, 3.39, 21.828], [4.968, 4.417, 16.323], [8.475, 5.296, 22.894], [2.94, 4.608, 19.282], [1.531, 8.247, 20.09], [6.716, 7.478, 24.124], [0.677, 3.404, 15.085], [6.7, 1.986, 21.609], [4.964, 2.33, 23.571], [1.356, 3.794, 12.171], [6.841, 7.151, 20.476], [5.121, 8.109, 18.529], [8.668, 5.997, 18.81], [1.732, 2.857, 19.886], [3.207, 0.995, 23.404], [6.708, 0.994, 23.415], [4.963, 8.731, 23.99], [4.69, 9.665, 15.994], [3.187, 4.375, 21.436], [3.102, 4.793, 15.304], [2.868, 6.61, 20.361], [3.218, 9.917, 24.707], [8.503, 2.907, 19.77], [8.466, 2.326, 23.587], [9.095, 11.182, 19.933], [9.868, 4.525, 19.1], [3.172, 1.164, 19.658], [3.226, 6.289, 22.387], [1.183, 5.267, 18.575], [1.465, 2.33, 23.569], [-0.269, 0.654, 18.184], [1.455, 7.824, 22.19], [6.306, 2.39, 18.687], [3.265, 1.847, 21.63], [1.5, 8.045, 18.041], [4.629, 3.229, 19.75], [1.456, 3.366, 21.843], [4.976, 5.303, 22.884], [0.287, 6.382, 16.217], [-0.295, 0.992, 23.414], [4.956, 7.823, 22.184], [3.216, 7.476, 24.127], [7.477, 1.772, 14.41], [-0.288, 9.912, 24.715], [5.681, 6.318, 16.157], [3.982, 0.883, 16.279], [6.705, 9.915, 24.715], [2.51, 0.744, 17.802], [1.475, 5.3, 22.885], [-0.284, 7.472, 24.134], [6.704, 4.468, 21.299], [6.731, 6.287, 22.386], [-0.3, 4.342, 21.236], [4.624, 1.839, 14.57], [-0.222, 9.469, 20.198], [4.965, 10.395, 22.855], [0.92, 1.819, 16.915], [-0.216, 3.467, 17.45], [1.35, 4.711, 16.461], [8.704, 8.055, 19.984], [5.015, 3.416, 21.826], [1.462, 8.726, 23.995], [5.157, 2.311, 17.057], [7.677, 9.877, 20.37], [-0.448, 1.707, 21.522], [8.469, 7.819, 22.189], [8.46, 10.39, 22.869], [8.881, 10.323, 16.979], [6.507, 4.179, 17.799], [9.514, 2.468, 13.759], [7.964, 6.349, 14.429], [2.193, 1.19, 15.32], [0.977, 9.912, 14.343], [-0.301, 8.952, 16.126], [4.053, 5.48, 17.934], [2.576, 2.996, 13.862], [2.328, 9.741, 12.468], [9.982, 0.972, 15.586], [5.056, 0.748, 19.309], [2.48, 3.296, 17.387], [7.694, 0.979, 18.148], [5.428, 9.184, 20.327], [3.999, 7.751, 16.744], [8.405, 8.71, 18.077], [6.494, 6.316, 18.361], [3.384, 7.326, 12.59]]}, "run_times": ["melt and quench of 2 cells with the learned potential PET-MAD, 64 runs (162 atoms): 2,958 to 5,435 s each on 4 vCPUs (AMD EPYC, Intel Xeon).", "r²SCAN relaxation in VASP, 127 runs (162 atoms): 1,085 to 6,194 s each on 16 vCPUs (AMD EPYC, Intel Xeon).", "HSE06 single point in VASP, 4 runs (162 atoms): 1,265 to 1,934 s each on 16 vCPUs (AMD EPYC, Intel Xeon)."]}